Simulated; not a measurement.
{"material": "amorphous Nb₀.₉Hf₀.₁O₂.₄₅ on Ge₇Sn", "family": "amorphous insulators on silicon, germanium and other cubic channels", "design": {"channel": "Ge7Sn", "host": "Nb", "guest": "Hf", "share": 0.1, "nitrogen": 0}, "what": "one periodic stack of amorphous Nb₀.₉Hf₀.₁O₂.₄₅ and Ge₇Sn(001), with two interfaces", "formula": "Hf4Nb34Sn12Ge76O109", "method": "A stack is periodic, with two abrupt interfaces on Ge₇Sn(001), and has no native oxide, interlayer, hydrogen or fixed charge. The insulator has just enough extra anions to take the electrons of the faces' cut bonds. The channel is an unstrained, ordered cell of eight atoms, and not a random alloy. The insulator was melted and quenched between the faces by the learned potential PET-MAD, with every mass set to 25 u, under restraints that keep the channel whole, its back bonds free of anions, the anions apart and the film unpolarised. Then r²SCAN relaxed it for up to about eight steps at one k-point, with the channel's inner planes held, and lined up the two sides by the potentials at their atoms. The insulator's edges are medians over 6 cells of the glass alone, which PET-MAD quenched and r²SCAN relaxed. They are from PBE0 with 1/ε∞ of exact exchange, in one snapshot of PET-MAD's zero-point and 300 K vibrations. The channel's edges are HSE06's at r²SCAN's lattice, with the valence edge raised as spin–orbit coupling raises r²SCAN's. The code is our DFT code, but for the channel's lattice and spin–orbit shift and the glass's ε∞, which are VASP's.", "check_against_measurements": {"summary": "This method failed its check, against internal photoemission from one group on 12 channels and photoemission from seven groups on silicon. Between channels, a change in the insulator's conduction edge over the channel's valence edge was 0.68 eV off (root mean square), where 0.5 was allowed and predicting no change gives 0.70. A change of insulator was 0.69 eV off for electrons, against 0.64, and 0.87 for holes, against 0.92. Without silica, both were about twice as far off as predicting no change. Against internal photoemission, the conduction edges of insulators other than silica lay 0.5 eV too low on silicon, on average, and 0.5 eV too high on germanium. Barriers for holes were 0.7 eV too high on average, and Al₂O₃'s and HfO₂'s on silicon 0.9 to 2.3 eV too high. Nine of the alloy channels weren't compared, SiGe among them. The channel's gap, which the barrier for electrons subtracts, is unchecked, as are the density, the permittivity and the bonds.", "properties": {}}, "caveats": ["The potential feels no long-range field, and it sets where the ions near the interface end up, and so the interface's dipole. Melting eight pairs again in r²SCAN moved their mean barriers by up to 0.7 eV, and the standard errors leave that out.", "A stack has a gap if r²SCAN gives it over 0.3 eV at its one k-point. The others are averaged in, and the mean is unsound if they are the majority.", "By our own rule, a cell is partly crystallised if its cations' strongest Bragg peak is over half a perfect crystal's. Glassy ones have 0.15 to 0.4 of it, and some lie between.", "The hybrid's gaps of these glasses can miss those of real films by about 2 eV either way. Silica's is 9.9 eV against a measured 8.9 (Afanas'ev and Stesmans, 2000)."], "caution": "Some of these results are doubtful; see the notes after them.", "this_stack": {"electron_barrier_ev": 2.138, "hole_barrier_ev": 3.197, "r2scan_gap_at_one_k_point_ev": 0.113}, "mean_of_all_stacks": {"electron_barrier_ev": 1.441, "hole_barrier_ev": 3.893, "percent_with_a_gap": 50.0}, "partly_crystallised": false, "strongest_bragg_peak_of_the_cations": 0.243, "mean_atom_of_the_channel_faces": {"bonds_to_insulator_anions": 1.938, "bonds_to_insulator_cations": 0.062, "bonds_along_the_face": 0.0, "share_with_under_four_bonds": 0.125}, "largest_force_left_ev_angstrom": 0.52, "quench_ps": 13.8, "structure_from_learned_potential": {"lattice_angstrom": [[11.592, 0.0, 0.0], [0.0, 11.592, 0.0], [0.0, 0.0, 42.709]], "sites_fractional": [["Ge", 0.9979, 0.9984, 0.3299], ["Ge", 0.1875, 0.206, 0.3426], ["Ge", 0.0125, 0.5071, 0.3409], ["Ge", 0.281, 0.8016, 0.34], ["Ge", 0.5025, 0.9922, 0.3337], ["Ge", 0.7977, 0.3189, 0.3476], ["Ge", 0.4919, 0.4329, 0.3377], ["Ge", 0.7858, 0.8157, 0.3566], ["Ge", 0.117, 0.3665, 0.3058], ["Sn", 0.3753, 0.1528, 0.3097], ["Ge", 0.1347, 0.8767, 0.3016], ["Sn", 0.3763, 0.6153, 0.3125], ["Ge", 0.6475, 0.3659, 0.3018], ["Sn", 0.8485, 0.1441, 0.3068], ["Ge", 0.6436, 0.8659, 0.3064], ["Sn", 0.8531, 0.6429, 0.3128], ["Ge", 0.997, 0.2507, 0.2708], ["Ge", 0.2541, 0.0071, 0.2706], ["Ge", 0.0013, 0.7471, 0.2731], ["Ge", 0.2462, 0.4947, 0.2734], ["Ge", 0.509, 0.2575, 0.2696], ["Ge", 0.744, 0.9971, 0.2706], ["Ge", 0.5049, 0.747, 0.2738], ["Ge", 0.7538, 0.5051, 0.2712], ["Ge", 0.125, 0.125, 0.2386], ["Ge", 0.375, 0.375, 0.2386], ["Ge", 0.125, 0.625, 0.2386], ["Ge", 0.375, 0.875, 0.2386], ["Ge", 0.625, 0.125, 0.2386], ["Ge", 0.875, 0.375, 0.2386], ["Ge", 0.625, 0.625, 0.2386], ["Ge", 0.875, 0.875, 0.2386], ["Ge", 0.0041, 0.9959, 0.2058], ["Ge", 0.2459, 0.2541, 0.2058], ["Ge", 0.0041, 0.4959, 0.2058], ["Ge", 0.2459, 0.7541, 0.2058], ["Ge", 0.5041, 0.9959, 0.2058], ["Ge", 0.7459, 0.2541, 0.2058], ["Ge", 0.5041, 0.4959, 0.2058], ["Ge", 0.7459, 0.7541, 0.2058], ["Ge", 0.125, 0.375, 0.1708], ["Sn", 0.375, 0.125, 0.1708], ["Ge", 0.125, 0.875, 0.1708], ["Sn", 0.375, 0.625, 0.1708], ["Ge", 0.625, 0.375, 0.1708], ["Sn", 0.875, 0.125, 0.1708], ["Ge", 0.625, 0.875, 0.1708], ["Sn", 0.875, 0.625, 0.1708], ["Ge", 0.0041, 0.2541, 0.1357], ["Ge", 0.2459, 0.9959, 0.1357], ["Ge", 0.0041, 0.7541, 0.1357], ["Ge", 0.2459, 0.4959, 0.1357], ["Ge", 0.5041, 0.2541, 0.1357], ["Ge", 0.7459, 0.9959, 0.1357], ["Ge", 0.5041, 0.7541, 0.1357], ["Ge", 0.7459, 0.4959, 0.1357], ["Ge", 0.125, 0.125, 0.1029], ["Ge", 0.375, 0.375, 0.1029], ["Ge", 0.125, 0.625, 0.1029], ["Ge", 0.375, 0.875, 0.1029], ["Ge", 0.625, 0.125, 0.1029], ["Ge", 0.875, 0.375, 0.1029], ["Ge", 0.625, 0.625, 0.1029], ["Ge", 0.875, 0.875, 0.1029], ["Ge", 0.0053, 0.9948, 0.0702], ["Ge", 0.2488, 0.253, 0.0691], ["Ge", 0.0009, 0.5025, 0.0692], ["Ge", 0.2545, 0.7393, 0.0679], ["Ge", 0.5023, 1.0, 0.0693], ["Ge", 0.7453, 0.2524, 0.0707], ["Ge", 0.5021, 0.4994, 0.0691], ["Ge", 0.7405, 0.7553, 0.0682], ["Ge", 0.124, 0.3757, 0.0363], ["Sn", 0.3818, 0.1319, 0.0324], ["Ge", 0.1217, 0.8649, 0.0371], ["Sn", 0.3901, 0.6128, 0.0246], ["Ge", 0.6299, 0.3788, 0.037], ["Sn", 0.8751, 0.125, 0.0359], ["Ge", 0.6096, 0.8732, 0.0326], ["Sn", 0.8748, 0.6338, 0.032], ["Ge", 0.9795, 0.2806, 0.003], ["Ge", 0.2472, 0.9833, 0.0049], ["Ge", 0.9837, 0.7848, 0.9964], ["Ge", 0.2235, 0.4939, 0.9959], ["Ge", 0.5189, 0.2664, 0.9986], ["Ge", 0.7638, 0.9757, 0.0023], ["Ge", 0.4485, 0.7996, 0.9929], ["Ge", 0.7658, 0.4745, 0.0011], ["O", 0.7145, 0.5058, 0.9634], ["O", 0.6331, 0.9568, 0.916], ["Nb", 0.8025, 0.1445, 0.8477], ["Nb", 0.1005, 0.6105, 0.6352], ["Nb", 0.3261, 0.2077, 0.7266], ["O", 0.7206, 0.2494, 0.3776], ["O", 0.554, 0.4197, 0.3746], ["Nb", 0.0985, 0.3412, 0.4081], ["O", 0.3401, 0.8981, 0.9811], ["Nb", 0.1072, 0.3614, 0.6913], ["O", 0.1513, 0.0453, 0.9774], ["O", 0.3221, 0.4423, 0.8195], ["O", 0.9797, 0.2553, 0.4109], ["Nb", 0.2065, 0.5348, 0.4658], ["O", 0.1387, 0.8169, 0.8849], ["O", 0.0706, 0.8928, 0.8305], ["O", 0.8682, 0.4811, 0.8796], ["O", 0.9513, 0.3161, 0.6975], ["Nb", 0.097, 0.2009, 0.8597], ["O", 0.6942, 0.3875, 0.6968], ["Hf", 0.3542, 0.0828, 0.9028], ["O", 0.4959, 0.75, 0.9562], ["Nb", 0.9651, 0.7638, 0.8194], ["O", 0.188, 0.1357, 0.7469], ["Nb", 0.2976, 0.7749, 0.8868], ["O", 0.6277, 0.2108, 0.9729], ["O", 0.1475, 0.4414, 0.7254], ["O", 0.6513, 0.6419, 0.8482], ["O", 0.4511, 0.7282, 0.7845], ["O", 0.6726, 0.5981, 0.9062], ["O", 0.2318, 0.7757, 0.3784], ["O", 0.2451, 0.835, 0.7778], ["O", 0.9159, 0.8015, 0.8656], ["O", 0.022, 0.2376, 0.9651], ["O", 0.0299, 0.7611, 0.9574], ["O", 0.1207, 0.4552, 0.657], ["O", 0.9101, 0.273, 0.8608], ["Nb", 0.5463, 0.2758, 0.8682], ["O", 0.5189, 0.6063, 0.7202], ["Nb", 0.9281, 0.3586, 0.9073], ["O", 0.3383, 0.2726, 0.7681], ["O", 0.8143, 0.4117, 0.813], ["O", 0.2673, 0.6386, 0.667], ["Nb", 0.6183, 0.1145, 0.9367], ["O", 0.8165, 0.3024, 0.9284], ["O", 0.091, 0.142, 0.8178], ["Nb", 0.1818, 0.7539, 0.6957], ["O", 0.5, 0.7318, 0.657], ["O", 0.5065, 0.23, 0.4184], ["O", 0.4466, 0.2528, 0.8348], ["O", 0.2007, 0.9045, 0.7144], ["O", 0.7294, 0.7998, 0.8919], ["O", 0.3936, 0.899, 0.3487], ["O", 0.5458, 0.0882, 0.3633], ["Nb", 0.5875, 0.912, 0.8678], ["O", 0.339, 0.7121, 0.7179], ["O", 0.3702, 0.0575, 0.7253], ["O", 0.9691, 0.059, 0.8628], ["O", 0.1103, 0.5738, 0.8489], ["O", 0.5317, 0.5703, 0.9934], ["Nb", 0.5536, 0.2464, 0.3811], ["O", 0.4437, 0.4662, 0.757], ["O", 0.4755, 0.5257, 0.9271], ["O", 0.4962, 0.7705, 0.8841], ["O", 0.2044, 0.2689, 0.38], ["O", 0.3685, 0.0019, 0.7852], ["Nb", 0.5488, 0.6067, 0.8768], ["O", 0.1127, 0.5955, 0.9853], ["O", 0.3609, 0.6146, 0.8674], ["Nb", 0.69, 0.3787, 0.7874], ["O", 0.5718, 0.2644, 0.7795], ["O", 0.1378, 0.6288, 0.432], ["Nb", 0.3904, 0.6233, 0.755], ["Nb", 0.5508, 0.4355, 0.7142], ["O", 0.0904, 0.0922, 0.3519], ["Nb", 0.1214, 0.1394, 0.9422], ["Nb", 0.8293, 0.385, 0.7242], ["O", 0.4301, 0.287, 0.3425], ["O", 0.1768, 0.5707, 0.507], ["O", 0.2691, 0.4137, 0.8918], ["O", 0.3322, 0.9088, 0.9075], ["Hf", 0.3649, 0.3864, 0.9312], ["O", 0.8865, 0.6246, 0.8364], ["O", 0.4318, 0.3402, 0.9723], ["Nb", 0.1034, 0.5469, 0.5512], ["O", 0.8567, 0.1126, 0.8085], ["Nb", 0.3737, 0.858, 0.8042], ["Nb", 0.587, 0.6059, 0.9538], ["Nb", 0.2389, 0.9839, 0.7519], ["O", 0.1158, 0.0195, 0.9127], ["O", 0.8083, 0.2878, 0.7566], ["Nb", 0.0122, 0.9182, 0.885], ["O", 0.4673, 0.0812, 0.9408], ["O", 0.4385, 0.2525, 0.9017], ["O", 0.5329, 0.885, 0.8284], ["O", 0.1544, 0.386, 0.4477], ["O", 0.0999, 0.7639, 0.6582], ["O", 0.3511, 0.5451, 0.4596], ["O", 0.2448, 0.5893, 0.7666], ["O", 0.6565, 0.1874, 0.8984], ["O", 0.8858, 0.3893, 0.9906], ["O", 0.9165, 0.5097, 0.7359], ["O", 0.0356, 0.4539, 0.7933], ["O", 0.5659, 0.4531, 0.8076], ["O", 0.2399, 0.1436, 0.8698], ["O", 0.1553, 0.608, 0.5944], ["O", 0.9066, 0.9205, 0.9184], ["Hf", 0.0701, 0.5548, 0.7581], ["O", 0.102, 0.6323, 0.3458], ["O", 0.7253, 0.0104, 0.9622], ["O", 0.5475, 0.4318, 0.8711], ["O", 0.9553, 0.5985, 0.6312], ["O", 0.6816, 0.4663, 0.7501], ["O", 0.4616, 0.2983, 0.7144], ["O", 0.486, 0.4786, 0.675], ["O", 0.265, 0.2, 0.9347], ["O", 0.8691, 0.8821, 0.9842], ["O", 0.2165, 0.6597, 0.9181], ["O", 0.7252, 0.0043, 0.8573], ["O", 0.0466, 0.475, 0.3828], ["Nb", 0.4381, 0.346, 0.7961], ["O", 0.0255, 0.693, 0.7852], ["O", 0.0499, 0.2352, 0.9049], ["Nb", 0.4281, 0.6355, 0.6798], ["O", 0.6787, 0.2405, 0.8386], ["O", 0.0673, 0.9806, 0.7686], ["Nb", 0.1767, 0.6253, 0.3886], ["O", 0.931, 0.6619, 0.9118], ["O", 0.0861, 0.6757, 0.72], ["O", 0.2354, 0.4559, 0.9557], ["O", 0.8795, 0.8772, 0.8017], ["O", 0.9636, 0.5926, 0.5446], ["Nb", 0.2467, 0.4958, 0.8552], ["Hf", 0.9617, 0.4551, 0.834], ["O", 0.0191, 0.4727, 0.9294], ["O", 0.7155, 0.7365, 0.9544], ["O", 0.308, 0.8298, 0.8443], ["O", 0.9132, 0.9026, 0.3537], ["Nb", 0.9997, 0.013, 0.8051], ["O", 0.2266, 0.2492, 0.6914], ["O", 0.4869, 0.0382, 0.874], ["Nb", 0.8248, 0.6536, 0.8812], ["Nb", 0.7588, 0.8655, 0.9331], ["Nb", 0.0862, 0.6169, 0.9406], ["O", 0.2908, 0.5322, 0.3818], ["O", 0.0982, 0.398, 0.554], ["O", 0.1116, 0.3554, 0.8489]]}, "structure_after_r2scan": {"lattice_angstrom": [[11.592, 0.0, 0.0], [0.0, 11.592, 0.0], [0.0, 0.0, 42.709]], "sites_fractional": [["Ge", 0.9868, 0.0129, 0.3313], ["Ge", 0.1913, 0.2046, 0.3441], ["Ge", 0.0075, 0.5155, 0.3405], ["Ge", 0.2815, 0.798, 0.3424], ["Ge", 0.503, 0.985, 0.3376], ["Ge", 0.8284, 0.3058, 0.3709], ["Ge", 0.5031, 0.4186, 0.3413], ["Ge", 0.7855, 0.8254, 0.3602], ["Ge", 0.1168, 0.3681, 0.3065], ["Sn", 0.377, 0.1443, 0.3095], ["Ge", 0.1284, 0.8806, 0.3034], ["Sn", 0.3842, 0.6114, 0.3132], ["Ge", 0.6522, 0.3503, 0.3019], ["Sn", 0.8283, 0.1687, 0.3081], ["Ge", 0.6444, 0.865, 0.3058], ["Sn", 0.8436, 0.6527, 0.3111], ["Ge", 0.9951, 0.2505, 0.2719], ["Ge", 0.2524, 0.0052, 0.2716], ["Ge", 0.0006, 0.7483, 0.2732], ["Ge", 0.2477, 0.4948, 0.2741], ["Ge", 0.5071, 0.2561, 0.2697], ["Ge", 0.7477, 0.0008, 0.2718], ["Ge", 0.5053, 0.7477, 0.2738], ["Ge", 0.7506, 0.5008, 0.2717], ["Ge", 0.125, 0.125, 0.2386], ["Ge", 0.375, 0.375, 0.2386], ["Ge", 0.125, 0.625, 0.2386], ["Ge", 0.375, 0.875, 0.2386], ["Ge", 0.625, 0.125, 0.2386], ["Ge", 0.875, 0.375, 0.2386], ["Ge", 0.625, 0.625, 0.2386], ["Ge", 0.875, 0.875, 0.2386], ["Ge", 0.0041, 0.9959, 0.2058], ["Ge", 0.2459, 0.2541, 0.2058], ["Ge", 0.0041, 0.4959, 0.2058], ["Ge", 0.2459, 0.7541, 0.2058], ["Ge", 0.5041, 0.9959, 0.2058], ["Ge", 0.7459, 0.2541, 0.2058], ["Ge", 0.5041, 0.4959, 0.2058], ["Ge", 0.7459, 0.7541, 0.2058], ["Ge", 0.125, 0.375, 0.1708], ["Sn", 0.375, 0.125, 0.1708], ["Ge", 0.125, 0.875, 0.1708], ["Sn", 0.375, 0.625, 0.1708], ["Ge", 0.625, 0.375, 0.1708], ["Sn", 0.875, 0.125, 0.1708], ["Ge", 0.625, 0.875, 0.1708], ["Sn", 0.875, 0.625, 0.1708], ["Ge", 0.0041, 0.2541, 0.1357], ["Ge", 0.2459, 0.9959, 0.1357], ["Ge", 0.0041, 0.7541, 0.1357], ["Ge", 0.2459, 0.4959, 0.1357], ["Ge", 0.5041, 0.2541, 0.1357], ["Ge", 0.7459, 0.9959, 0.1357], ["Ge", 0.5041, 0.7541, 0.1357], ["Ge", 0.7459, 0.4959, 0.1357], ["Ge", 0.125, 0.125, 0.1029], ["Ge", 0.375, 0.375, 0.1029], ["Ge", 0.125, 0.625, 0.1029], ["Ge", 0.375, 0.875, 0.1029], ["Ge", 0.625, 0.125, 0.1029], ["Ge", 0.875, 0.375, 0.1029], ["Ge", 0.625, 0.625, 0.1029], ["Ge", 0.875, 0.875, 0.1029], ["Ge", 0.0065, 0.9928, 0.0703], ["Ge", 0.251, 0.2496, 0.0707], ["Ge", 0.0034, 0.4997, 0.0702], ["Ge", 0.2567, 0.7373, 0.0692], ["Ge", 0.506, 0.9986, 0.0691], ["Ge", 0.7479, 0.2489, 0.0704], ["Ge", 0.5099, 0.4936, 0.0702], ["Ge", 0.7422, 0.754, 0.0684], ["Ge", 0.1264, 0.3695, 0.0385], ["Sn", 0.3827, 0.1326, 0.0329], ["Ge", 0.1267, 0.8619, 0.0383], ["Sn", 0.4007, 0.616, 0.0292], ["Ge", 0.6341, 0.3751, 0.0362], ["Sn", 0.8762, 0.1196, 0.0345], ["Ge", 0.6191, 0.8753, 0.0318], ["Sn", 0.8781, 0.6298, 0.0331], ["Ge", 0.982, 0.2807, 0.0046], ["Ge", 0.2491, 0.9828, 0.0068], ["Ge", 0.9994, 0.769, 0.9983], ["Ge", 0.241, 0.4912, 0.0037], ["Ge", 0.5245, 0.2583, 0.9991], ["Ge", 0.7801, 0.9624, 0.0002], ["Ge", 0.456, 0.7974, 0.9964], ["Ge", 0.7692, 0.4763, 0.0015], ["O", 0.7202, 0.5101, 0.9639], ["O", 0.6315, 0.9443, 0.9173], ["Nb", 0.8167, 0.1475, 0.8478], ["Nb", 0.0581, 0.6023, 0.6358], ["Nb", 0.3375, 0.2075, 0.7257], ["O", 0.7174, 0.2307, 0.3892], ["O", 0.5643, 0.4081, 0.3784], ["Nb", 0.0815, 0.3367, 0.4056], ["O", 0.345, 0.8936, 0.9853], ["Nb", 0.1165, 0.359, 0.691], ["O", 0.1575, 0.041, 0.9771], ["O", 0.3311, 0.434, 0.8209], ["O", 0.9453, 0.2612, 0.3983], ["Nb", 0.1686, 0.5134, 0.469], ["O", 0.1449, 0.8129, 0.8876], ["O", 0.0787, 0.896, 0.8325], ["O", 0.8842, 0.4978, 0.879], ["O", 0.9613, 0.3158, 0.6973], ["Nb", 0.1013, 0.2041, 0.8603], ["O", 0.7027, 0.3907, 0.6964], ["Hf", 0.3584, 0.0865, 0.9041], ["O", 0.4876, 0.7408, 0.9592], ["Nb", 0.9789, 0.7608, 0.8185], ["O", 0.2006, 0.1349, 0.7468], ["Nb", 0.3109, 0.7752, 0.8883], ["O", 0.6335, 0.1752, 0.9796], ["O", 0.1562, 0.4272, 0.7269], ["O", 0.6585, 0.6336, 0.8495], ["O", 0.4549, 0.7231, 0.7881], ["O", 0.6644, 0.6021, 0.9072], ["O", 0.234, 0.7709, 0.3813], ["O", 0.2526, 0.8349, 0.7776], ["O", 0.9274, 0.7899, 0.865], ["O", 0.0298, 0.2405, 0.9667], ["O", 0.047, 0.7346, 0.9589], ["O", 0.126, 0.4686, 0.6594], ["O", 0.9184, 0.2797, 0.8618], ["Nb", 0.5505, 0.2721, 0.87], ["O", 0.5365, 0.6107, 0.7238], ["Nb", 0.9453, 0.3746, 0.907], ["O", 0.3548, 0.2664, 0.7679], ["O", 0.8206, 0.4042, 0.8134], ["O", 0.3136, 0.6955, 0.664], ["Nb", 0.621, 0.0968, 0.9395], ["O", 0.8318, 0.3272, 0.9282], ["O", 0.0978, 0.1444, 0.8185], ["Nb", 0.1986, 0.7568, 0.6925], ["O", 0.5576, 0.7578, 0.6681], ["O", 0.4828, 0.2218, 0.4201], ["O", 0.4593, 0.249, 0.835], ["O", 0.2106, 0.9041, 0.7136], ["O", 0.7211, 0.8071, 0.8853], ["O", 0.3958, 0.8915, 0.3527], ["O", 0.5481, 0.0753, 0.3678], ["Nb", 0.594, 0.919, 0.8683], ["O", 0.3526, 0.7123, 0.7204], ["O", 0.3832, 0.0575, 0.7248], ["O", 0.9738, 0.0628, 0.8631], ["O", 0.1187, 0.5811, 0.8475], ["O", 0.5351, 0.5586, 0.994], ["Nb", 0.5493, 0.2342, 0.385], ["O", 0.4519, 0.463, 0.7566], ["O", 0.4742, 0.5231, 0.9268], ["O", 0.4942, 0.7693, 0.8843], ["O", 0.1989, 0.2646, 0.3832], ["O", 0.3766, 0.0008, 0.7849], ["Nb", 0.5468, 0.6027, 0.8775], ["O", 0.1396, 0.602, 0.9938], ["O", 0.3648, 0.6113, 0.867], ["Nb", 0.699, 0.3781, 0.786], ["O", 0.5862, 0.2608, 0.781], ["O", 0.1316, 0.6161, 0.4338], ["Nb", 0.4003, 0.6222, 0.7564], ["Nb", 0.5593, 0.4407, 0.714], ["O", 0.0828, 0.1016, 0.3535], ["Nb", 0.1228, 0.1389, 0.9432], ["Nb", 0.8386, 0.3872, 0.7228], ["O", 0.4333, 0.278, 0.3463], ["O", 0.1147, 0.552, 0.5081], ["O", 0.2619, 0.4275, 0.8947], ["O", 0.3376, 0.9126, 0.9078], ["Hf", 0.3679, 0.385, 0.9318], ["O", 0.8905, 0.6256, 0.8315], ["O", 0.4496, 0.3307, 0.9696], ["Nb", 0.0371, 0.5319, 0.5512], ["O", 0.8652, 0.1134, 0.8082], ["Nb", 0.3777, 0.8568, 0.8051], ["Nb", 0.5843, 0.6031, 0.9552], ["Nb", 0.2518, 0.983, 0.7512], ["O", 0.1175, 0.0226, 0.9119], ["O", 0.819, 0.291, 0.7556], ["Nb", 0.0224, 0.9148, 0.8848], ["O", 0.4661, 0.0798, 0.9424], ["O", 0.4324, 0.2571, 0.9016], ["O", 0.5362, 0.8878, 0.8297], ["O", 0.1098, 0.3707, 0.447], ["O", 0.0944, 0.7462, 0.6587], ["O", 0.3145, 0.5049, 0.4714], ["O", 0.2551, 0.5836, 0.7678], ["O", 0.6508, 0.1928, 0.9057], ["O", 0.893, 0.3935, 0.9926], ["O", 0.9261, 0.5124, 0.7346], ["O", 0.0442, 0.455, 0.7921], ["O", 0.5741, 0.4536, 0.8065], ["O", 0.2434, 0.1487, 0.8706], ["O", 0.0904, 0.5987, 0.5935], ["O", 0.9151, 0.9148, 0.9171], ["Hf", 0.0822, 0.5545, 0.7566], ["O", 0.0925, 0.6382, 0.3489], ["O", 0.7457, 0.9924, 0.96], ["O", 0.5487, 0.4289, 0.8717], ["O", 0.9138, 0.5817, 0.6401], ["O", 0.692, 0.4689, 0.7496], ["O", 0.4691, 0.3027, 0.7136], ["O", 0.4985, 0.4965, 0.6761], ["O", 0.2656, 0.2017, 0.9364], ["O", 0.8896, 0.8683, 0.9856], ["O", 0.2503, 0.6692, 0.9221], ["O", 0.7294, 0.0153, 0.859], ["O", 0.0399, 0.4726, 0.3833], ["Nb", 0.4482, 0.3449, 0.7966], ["O", 0.0408, 0.6953, 0.7838], ["O", 0.0572, 0.2426, 0.9059], ["Nb", 0.4615, 0.6611, 0.6827], ["O", 0.6898, 0.2433, 0.8439], ["O", 0.0816, 0.9819, 0.7699], ["Nb", 0.1721, 0.6233, 0.3904], ["O", 0.8678, 0.6933, 0.9158], ["O", 0.1204, 0.6629, 0.718], ["O", 0.2466, 0.4644, 0.9611], ["O", 0.8926, 0.8774, 0.802], ["O", 0.8965, 0.577, 0.5459], ["Nb", 0.2492, 0.4952, 0.8553], ["Hf", 0.9674, 0.4592, 0.8319], ["O", 0.0338, 0.496, 0.9296], ["O", 0.7042, 0.7434, 0.9573], ["O", 0.3115, 0.831, 0.8449], ["O", 0.9049, 0.9212, 0.3568], ["Nb", 0.0085, 0.0136, 0.8056], ["O", 0.2354, 0.2467, 0.6907], ["O", 0.4939, 0.0484, 0.8758], ["Nb", 0.8149, 0.6581, 0.8774], ["Nb", 0.7667, 0.844, 0.9297], ["Nb", 0.1345, 0.6036, 0.9475], ["O", 0.2809, 0.5252, 0.3831], ["O", 0.0311, 0.384, 0.557], ["O", 0.1155, 0.3608, 0.8498]]}, "definitions": "The barrier for holes is the channel's valence edge less the insulator's, and that for electrons is the insulator's conduction edge less the channel's. By our own rule, the glass's valence edge passes over one filled level for every 20 anions, which in oxides usually puts it 0.2 to 0.7 eV under the highest, and with nitrogen can put it further. Its conduction edge passes over up to as many empty levels that are spread over fewer than ten atoms.", "notes_on_the_results": {"caveats": ["The channel has next to no gap in this calculation, and any that the real one has would lower the barrier for electrons."]}, "run_times": ["r²SCAN and HSE06 on the channel's crystal in our DFT code (8 atoms): 55 s on 16 vCPUs (Intel Xeon).", "melt, quench and vibrations of the glass with PET-MAD, 6 runs (100 atoms): 1,700 to 2,120 s each on 4 vCPUs (AMD EPYC).", "r²SCAN relaxation of the glass in our DFT code, 6 runs (100 atoms): 446 to 1,122 s each on 16 vCPUs (AMD EPYC, Intel Xeon).", "levels of the glass in our DFT code, once with HSE06 and twice with dielectric-dependent PBE0, 6 runs (100 atoms): 338 to 763 s each on 16 vCPUs (AMD EPYC, Intel Xeon).", "melt and quench of the insulator on the channel with PET-MAD, 10 runs (235 atoms): 581 to 1,154 s each on 16 vCPUs (AMD EPYC, Intel Xeon).", "r²SCAN relaxation of the stack in our DFT code, 10 runs (235 atoms): 431 to 1,075 s each on 16 vCPUs (AMD EPYC, Intel Xeon)."]}